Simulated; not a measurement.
{"formula": "Nb4GeC2P", "space_group": "P-6m2", "property": "Bader charges", "method": {"name": "r²SCAN, with Bader's analysis of the density", "program": "our DFT code", "known_error": "In our tests on over 100 crystals, our DFT code's and VASP's mean charges of an element differed by 0.01 e in the median, and by about 0.3 e at most, in perchlorates, where our DFT code's match a calculation with all the electrons."}, "notes": ["Sites are numbered by element in the order of the structure's list, and are given only where an element's atoms differ by 0.05 e or more.", "A Bader charge is not an oxidation state: in a salt it's usually smaller, and in an alloy it also counts how the atoms share the space.", "Our own script averages the atoms' charges, and gives any maximum of the density on a bond between two like atoms of a non-metal or metalloid to those atoms.", "Electrons between the atoms, as in an electride, count as an atom's unless the density has a maximum there."], "values": {"mean_charges_e": {"Nb": 1.48, "Ge": -0.93, "C": -1.85, "P": -1.27}, "charges_of_unlike_sites_e": {"Nb1": 1.54, "Nb2": 1.41}, "mean_basin_volumes_Å3": {"Nb": 12.5, "Ge": 20.0, "C": 11.8, "P": 18.5}}, "structure": {"cell": {"a": 3.292, "c": 11.939}, "sites": [["Nb", "2g", 0, 0, 0.3553], ["Nb", "2h", "1/3", "2/3", 0.1619], ["Ge", "1a", 0, 0, 0], ["C", "2i", "2/3", "1/3", 0.2558], ["P", "1d", "1/3", "2/3", 0.5]], "relaxed_in": "r²SCAN", "starting_structure": "a calculated one from the Open Quantum Materials Database"}, "ground_state": {"method": "r²SCAN", "program": "our DFT code", "energy_above_hull_meV_per_atom": 6, "magnetic_order": "none"}, "run_times": {"this_property": ["Our DFT code, r²SCAN single point with Bader charges (8 atoms, 1,125 k-points): 26 s on 4 vCPUs (AMD EPYC)."]}}